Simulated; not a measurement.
{"formula": "C15H19ClN2Pd", "space_group": "P-1", "property": "refractive index and optical absorption", "method": {"name": "r²SCAN+rVV10 by independent particles, moved to HSE06's gap, without excitons, local fields, phonons or spin–orbit coupling", "program": "dft", "known_error": "In our tests on three crystals of molecules or rare-gas atoms the refractive index was 6 to 9% too high, partly because their relaxed cells are denser than the measured ones."}, "notes": ["If this gap lies between the filled and the empty d levels of Pd, excitations within that shell can absorb light far below it.", "The onsets rest on HSE06's gap, which is too narrow in such crystals, and leave out excitons, which lower a real edge and so take back much of that error, or reverse it. In our two tests, that gap lay 0.3 and 0.4 eV above the measured edge of absorption.", "Coordinates of k are in the reciprocal axes of the conventional cell.", "The remaining notes are on the crystal's structure and ground state.", "In a crystal of molecules, the gap in r²SCAN+rVV10 was typically 35 to 45% narrower than by G₀W₀ in our tests."], "structure": {"cell": {"a": 8.238, "b": 9.527, "c": 10.739, "alpha": 113.25, "beta": 104.7, "gamma": 99}, "sites": [["N", "2i", 0.0952, 0.2578, 0.3605], ["N", "2i", 0.2313, 0.7301, 0.7743], ["H", "2i", 0.0429, 0.7835, 0.0865], ["H", "2i", 0.0025, 0.7476, 0.9047], ["H", "2i", 0.0377, 0.3723, 0.786], ["H", "2i", 0.0484, 0.2776, 0.6088], ["H", "2i", 0.116, 0.1098, 0.7077], ["H", "2i", 0.1137, 0.9414, 0.0489], ["H", "2i", 0.1859, 0.9019, 0.4239], ["H", "2i", 0.2317, 0.4351, 0.7531], ["H", "2i", 0.24, 0.9696, 0.8941], ["H", "2i", 0.2882, 0.6865, 0.6982], ["H", "2i", 0.3146, 0.9363, 0.7493], ["H", "2i", 0.2965, 0.3409, 0.9482], ["H", "2i", 0.3118, 0.789, 0.2341], ["H", "2i", 0.4182, 0.2375, 0.2296], ["H", "2i", 0.358, 0.3748, 0.4686], ["H", "2i", 0.4317, 0.1492, 0.508], ["H", "2i", 0.31, 0.3596, 0.1724], ["H", "2i", 0.411, 0.283, 0.7466], ["H", "2i", 0.4772, 0.5586, 0.7001], ["Pd", "2i", 0.0125, 0.4477, 0.3353], ["C", "2i", -0.0071, -0.005, 0.3321], ["C", "2i", 0.0357, 0.8763, 0.6914], ["C", "2i", 0.0978, 0.8139, 1.015], ["C", "2i", 0.089, 0.39, 0.7068], ["C", "2i", 0.1613, 0.0019, 0.4053], ["C", "2i", 0.2133, 0.8862, 0.7816], ["C", "2i", 0.2687, 0.7751, 0.0237], ["C", "2i", 0.2579, 0.2643, 0.4307], ["C", "2i", 0.297, 0.1382, 0.4532], ["C", "2i", 0.3343, 0.7395, 0.9097], ["C", "2i", 0.3641, 0.7674, 0.1473], ["C", "2i", 0.4164, 0.3059, 0.9548], ["C", "2i", 0.4358, 0.3358, 0.201], ["C", "2i", 0.4933, 0.701, 0.9201], ["C", "2i", 0.4805, 0.2737, 0.8419], ["Cl", "2i", 0.2816, 0.6434, 0.4616]], "relaxed_in": "r²SCAN+rVV10", "starting_structure": "a measured one from the Crystallography Open Database"}, "values": {"refractive_index_at_long_wavelengths": 1.79, "electronic_permittivity": 3.2, "refractive_index_at_589_nm": 1.83, "refractive_index_at_589_nm_by_polarisation": {"at 36° from c": 1.75, "at 42° from b": 1.8, "at 46° from a": 1.95}, "birefringence_at_long_wavelengths": 0.182, "birefringence_at_589_nm": 0.202, "abbe_number": 24, "onset_of_direct_absorption_at_1_per_μm_eV": 3.44, "onset_above_band_gap_eV": 0.01, "onset_of_direct_absorption_at_10_per_μm_eV": 4.49, "direct_absorption_at_589_nm_per_μm": 0, "efficiency_of_an_ideal_solar_cell_0.5_μm_thick_by_direct_absorption_percent": 0.7}, "ground_state": {"method": "r²SCAN+rVV10", "program": "dft", "energy_above_hull_meV_per_atom": 165, "magnetic_order": "none"}, "notes_on_the_results": {"notes": ["Every transition is moved up by 1.10 eV, which makes the least direct gap 3.44 eV, as in HSE06. That is also its band gap, to within 0.02 eV.", "The transition across r²SCAN+rVV10's least direct gap, at a point near k = (0.22, −0.45, 0.54), is weak: its Kane energy 2|p|²/m is 0.03 eV, as a mean over polarisations. The first transition at that point whose mean Kane energy is 1 eV or more lies 2.27 eV higher.", "Some polarisation reaches 1 per μm at 3.44 eV, and each has done so by 4.14 eV. But they don't all reach it at once until 4.54 eV.", "Up to 10 eV, the mean ε₂, smoothed by 0.1 eV, has peaks of 1.1 at 4.8 eV, 6.1 at 6.3 eV and 2.9 at 7.0 eV.", "The remaining notes are on the crystal's structure and ground state.", "Its volume ends 7% smaller than in the measured structure from which it began. The calculation leaves out thermal and zero-point expansion."]}, "run_times": {"this_property": ["HSE06 single point with band energies (76 atoms, 12 k-points, bands at 6 k-points): 53 s on 32 vCPUs (Intel Xeon).", "r²SCAN+rVV10 single point with independent-particle optics (76 atoms, 36 k-points, 302 bands, k·p interpolation between the k-points): 1.8 min on 16 vCPUs (Intel Xeon).", "r²SCAN+rVV10 single point with independent-particle optics (76 atoms, 36 k-points, 1 k-point for the optics, 107 empty bands): 92 s on 16 vCPUs (Intel Xeon).", "Together these used 82 vCPU-minutes."]}}